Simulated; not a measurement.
{"step": "Si–F + H₂O → Si–OH + HF", "site": "a dangling bond on Si, backed by three O", "place": "2.6 Å into the amorphous SiO₂ from interface 1, Si(001) under SiO₂", "stack": "SiO₂ on Si(001) (model 2)", "series": ["water at one passivated site (at H141, a dangling bond on Si, backed by three O) in a stack of SiO₂ on Si(001) (model 2), by the passivant", "the step X–F + H₂O → X–OH + HF (X is the site's own atom), at the dangling bonds in a stack of SiO₂ on Si(001) (model 2)"], "model": "The clean cell has 257 atoms and is 12.2 × 12.2 Å in the plane. It repeats 18 Å of Si and 12 Å of amorphous SiO₂, with no vacuum. In the plane the Si has r²SCAN's lattice constant (a = 5.444 Å). The film is one small, fully bonded network of about 2.2 g/cm³, which stands in for the glass. The channel's atoms with one, two and three bonds to O number 5, 4 and 3 at interface 1, and 3, 4 and 5 at interface 2. The cell is one of 48 networks that were annealed by switching bonds under a model of springs, with six H atoms on chosen sorts of site. The learned potential PET-MAD relaxed the lowest, and r²SCAN chose among eight for a low energy, a clean gap, a small field in the channel and a usual density. The cell was aged until 47 anneals and pushes with PET-MAD proposed nothing that r²SCAN put 0.01 eV lower. r²SCAN then relaxed its atoms and its period. A real interface has many local structures, and this is only one.", "method": "Plane-wave PAW DFT in our DFT code, with waves that fade out about a cutoff of 510 eV and end at 561, the one k-point (¼, ¼, ¼) and 0.01 eV of Gaussian smearing. A model of springs sketched routes for this step, with its possible partners and the sides from which they meet. A learned potential followed those, and proposed 3 routes. The meta-GGA r²SCAN took a single point at each one's top, and relaxed the ends of each, with all atoms free in a fixed lattice. It ran a climbing-image nudged elastic band of five inner images on 3 of them, and the one with about the lowest top is given, with a preference for the named bonds and for low ends. The screened hybrid HSE06 then relaxed that route's ends and band again. The values in the double range-separated hybrid HISS are single points on HSE06's structures. The values in r²SCAN+rVV10 and the GGA RPBE are single points on r²SCAN's structures. The periodic images of each stage's fitted dipole are removed by this study's own model of layered dielectrics. Every functional's start, top and end were solved with a search for lower electronic states. This is one step at one site of one model, and another mechanism can be lower. The energies have no vibrations, tunnelling or temperature.", "known_errors": "Against 10 measured activation energies of H₂'s reaction with dangling bonds and of the H's loss, with zero-point terms, HSE06 was 0.35 eV off on average (16% of their size). That missed our marks, but beat predicting no change between like cases. The others' mean misses were: HISS 0.36 eV (17%), r²SCAN 0.39 eV (18%). At the Si and Ge of a channel, its barriers counted from H₂ in the gas were on average 0.33 eV too low (21%), and its energies to free an H atom 0.48 eV too high (18%). Some of the measured barriers count from H₂ dissolved in the oxide, which could move that first error by 0.1 eV (6%) either way. Those are all in Si, SiGe, SiC or SiO₂, and no other material's, passivant's or step's energy was checked. In 162 cases drawn at random, a wider search from another seed found a top over 0.1 eV lower in r²SCAN for 11, by up to 1.05 eV (65% of its barrier). In 124 cases, VASP's r²SCAN barrier on the same structures differed by 0.01 eV on average (0.9%). A site alone was relaxed once from the clean stack's structure, with no search for lower forms. ", "conventions": "The reaction energy is the end's less the start's. Each is this route's own local minimum, with the reactants or the products side by side, and their lowest form can lie well under it. Atoms keep their numbers in the clean stack, but for added ones and the site's own H, which follow those, and z runs across the layers. Each near atom is given in one periodic image, so a bond may cross the cell's edge. An IAO charge is an atom's charge in our DFT code's intrinsic atomic orbitals.", "bonds_in_HSE06": {"broken": ["Si140–F258", "O259–H261"], "formed": ["Si140–O259", "F258–H261"]}, "barrier_eV": {"HSE06": 1.62, "HISS": 1.64, "r²SCAN": 1.54, "r²SCAN+rVV10": 1.52, "RPBE": 1.91}, "reverse_barrier_eV": {"HSE06": 0.84, "HISS": 0.92, "r²SCAN": 0.82, "r²SCAN+rVV10": 0.82, "RPBE": 0.76}, "reaction_energy_eV": {"HSE06": 0.78, "HISS": 0.72, "r²SCAN": 0.73, "r²SCAN+rVV10": 0.7, "RPBE": 1.16}, "eV over the neutral passivated site alone and H₂O in the gas": {"start": {"HSE06": -0.13, "HISS": -0.16, "r²SCAN": -0.29, "r²SCAN+rVV10": -0.47, "RPBE": 0.08}, "top": {"HSE06": 1.49, "HISS": 1.48, "r²SCAN": 1.25, "r²SCAN+rVV10": 1.04, "RPBE": 1.99}, "end": {"HSE06": 0.65, "HISS": 0.57, "r²SCAN": 0.44, "r²SCAN+rVV10": 0.23, "RPBE": 1.23}}, "agreement_of_the_functionals": {"spread_of_the_barrier": "0.39 eV, or 24% of HSE06's barrier", "all_give_the_reaction_energy_one_sign": true}, "paths": {"HSE06": {"distance_along_it_angstrom": [0.0, 0.38, 2.66, 4.51, 6.45, 7.92, 10.78], "uncorrected_energy_eV": [0.0, 0.01, 0.16, 0.46, 0.87, 1.62, 0.78], "lengths_angstrom": {"Si140–F258": [1.57, 1.57, 1.57, 1.59, 1.65, 2.01, 3.06], "Si140–O259": [4.73, 4.56, 3.15, 2.27, 1.88, 1.72, 1.63], "F258–H261": [3.75, 3.53, 2.84, 2.44, 2.26, 1.21, 0.95], "O259–H261": [0.96, 0.96, 0.96, 0.97, 0.97, 1.13, 1.54]}}, "r²SCAN": {"distance_along_it_angstrom": [0.0, 2.39, 4.37, 6.62, 8.37, 10.01, 11.67], "uncorrected_energy_eV": [0.0, 0.05, 0.28, 0.78, 1.55, 0.91, 0.73], "lengths_angstrom": {"Si140–F258": [1.58, 1.58, 1.58, 1.64, 2.03, 2.84, 3.01], "Si140–O259": [4.8, 3.21, 2.63, 1.9, 1.72, 1.64, 1.64], "F258–H261": [3.81, 3.04, 2.56, 2.29, 1.23, 0.96, 0.96], "O259–H261": [0.96, 0.96, 0.96, 0.98, 1.14, 1.53, 1.52]}}}, "hydrogen's_vibrations_in_r²SCAN": {"moving_atoms_with_all_others_held": ["H261"], "harmonic_modes_per_cm": {"start": [312, 1113, 3712], "top": ["412i", 1074, 2003], "end": [751, 1060, 3073]}, "zero_point_energy_to_add_eV": {"barrier": {"H": -0.128, "D": -0.09}, "reverse_barrier": {"H": -0.112, "D": -0.079}, "reaction_energy": {"H": -0.016, "D": -0.011}}}, "rates": {"about": "Estimates as (kT/h) exp(−barrier/kT), with any zero-point term above, and with no entropy or tunnelling. They are for atoms that already lie as at that end, so the supply of a reactant isn't in them. A barrier under 0.15 eV has none, nor has a path with no top between its ends, or an end that is held or that lies over a dip. The isotope ratio is from the harmonic partition functions of the modes above. An error of 0.1 eV is a factor of 18 at 125 °C, and of 6 at 400 °C.", "forward at 125 °C": {"log10_per_second": {"HSE06": -6.0, "HISS": -6.2, "r²SCAN": -5.0, "r²SCAN+rVV10": -4.7, "RPBE": -9.6}, "spread_in_decades": 4.9, "rate_over_that_with_D_for_every_moving_H": 3.6}, "forward at 400 °C": {"log10_per_second": {"HSE06": 2.0, "HISS": 1.8, "r²SCAN": 2.6, "r²SCAN+rVV10": 2.7, "RPBE": -0.2}, "spread_in_decades": 2.9, "rate_over_that_with_D_for_every_moving_H": 2.4}, "reverse at 125 °C": {"log10_per_second": {"HSE06": 3.7, "HISS": 2.7, "r²SCAN": 4.0, "r²SCAN+rVV10": 4.0, "RPBE": 4.7}, "spread_in_decades": 2.0, "rate_over_that_with_D_for_every_moving_H": 2.8}, "reverse at 400 °C": {"log10_per_second": {"HSE06": 7.7, "HISS": 7.1, "r²SCAN": 7.8, "r²SCAN+rVV10": 7.8, "RPBE": 8.3}, "spread_in_decades": 1.2, "rate_over_that_with_D_for_every_moving_H": 2.0}}, "electrons_in_HSE06": {"gap of Si, eV": 1.13, "start": {"iao_charges": {"F258": -0.54, "O259": -0.8, "H260": 0.4, "H261": 0.39, "Si140": 1.9}}, "top": {"iao_charges": {"F258": -0.55, "O259": -0.72, "H260": 0.41, "H261": 0.43, "Si140": 1.82}}, "end": {"iao_charges": {"F258": -0.51, "O259": -0.81, "H260": 0.41, "H261": 0.44, "Si140": 1.83}}}, "ends_in_HSE06": {"start": [{"atom": "F258", "bonds_angstrom": {"Si140": 1.574}}, {"atom": "O259", "bonds_angstrom": {"H261": 0.959, "H260": 0.96}, "bond_angles_degrees": [104.6]}, {"atom": "H260", "bonds_angstrom": {"O259": 0.96}}, {"atom": "H261", "bonds_angstrom": {"O259": 0.959}}, {"atom": "Si140", "bonds_angstrom": {"F258": 1.574, "O244": 1.594, "O224": 1.598, "O200": 1.606}, "bond_angles_degrees": [107.0, 108.3, 108.7, 109.5, 110.4, 112.9]}], "end": [{"atom": "F258", "bonds_angstrom": {"H261": 0.952}}, {"atom": "O259", "bonds_angstrom": {"H260": 0.964, "Si140": 1.633}, "bond_angles_degrees": [122.6]}, {"atom": "H260", "bonds_angstrom": {"O259": 0.964}}, {"atom": "H261", "bonds_angstrom": {"F258": 0.952}}, {"atom": "Si140", "bonds_angstrom": {"O244": 1.59, "O224": 1.597, "O200": 1.608, "O259": 1.633}, "bond_angles_degrees": [107.5, 107.9, 109.4, 110.3, 110.4, 111.3]}]}, "near_atoms_in_HSE06_angstrom": {"start": {"H261": [1.05, -3.55, -0.07], "O259": [0.44, -4.26, -0.25], "F258": [-0.1, 0.01, -0.4], "H260": [-0.28, -4.14, 0.38], "Si140": [0.1, 0.14, -1.96], "O204": [-0.71, 1.56, 1.99], "O250": [0.17, -1.9, 1.94], "O224": [-0.13, 1.65, -2.43], "O200": [1.61, -0.28, -2.28], "O194": [1.62, 0.2, 2.34], "Si130": [1.69, -1.41, 2.16], "Si176": [0.8, 1.58, 2.57], "O245": [-2.33, -1.14, 1.75], "O244": [-0.97, -0.81, -2.68], "O240": [2.65, -1.81, 0.91], "O210": [-1.44, 3.05, -0.16], "Si158": [-1.32, -2.13, 2.49], "O230": [1.53, 2.84, 1.87], "Si161": [0.88, 2.88, -2.68], "O189": [2.29, 2.54, -1.98], "H134": [-1.01, -3.26, -2.37], "O203": [-1.69, -3.65, 2.08], "Si157": [2.48, -0.86, -3.53], "Si146": [-2.03, -0.91, -3.91], "O201": [4.32, 1.0, -1.14], "O216": [0.18, 4.84, 0.7], "Si154": [3.87, 2.44, -1.71], "O225": [2.96, -3.84, -1.94], "O235": [4.24, 3.53, -0.6], "O222": [4.26, -3.87, 0.27], "O246": [-1.74, 5.62, -0.96], "Si144": [-2.01, -4.92, 3.01]}, "top, those over 0.1 Å from the start": {"H261": [0.0, 0.0, 0.0], "O259": [-0.59, -0.7, -0.66], "F258": [0.94, 0.72, -0.25], "H260": [-1.55, -0.86, -0.7], "Si140": [0.25, -0.01, -1.99], "O224": [-0.04, 1.51, -2.44], "O200": [1.76, -0.53, -2.27], "O194": [1.65, 0.2, 2.45], "O245": [-2.31, -1.09, 1.88], "O244": [-0.62, -0.83, -3.1], "Si161": [0.92, 2.79, -2.68], "O189": [2.37, 2.46, -2.07], "H134": [-1.35, -3.18, -2.37], "Si157": [2.66, -0.88, -3.57], "Si146": [-1.95, -0.88, -4.01], "O201": [4.48, 1.06, -1.12], "O225": [3.02, -3.75, -1.9]}, "end, those over 0.1 Å from the start": {"H261": [1.06, 0.89, -0.01], "O259": [-0.08, -0.06, -0.42], "F258": [1.73, 1.57, 0.05], "H260": [-0.12, -0.89, 0.06], "Si140": [0.13, 0.01, -2.04], "O250": [0.16, -1.82, 1.86], "O224": [-0.01, 1.54, -2.47], "O200": [1.61, -0.53, -2.37], "O194": [1.6, 0.23, 2.5], "Si176": [0.78, 1.63, 2.68], "O244": [-0.98, -0.87, -2.76], "O240": [2.66, -1.69, 0.97], "O230": [1.55, 2.96, 2.21], "Si161": [0.93, 2.82, -2.79], "O189": [2.44, 2.49, -2.4], "H134": [-1.25, -3.25, -2.34], "Si157": [2.57, -0.89, -3.63], "O225": [3.01, -3.74, -1.92], "O235": [4.06, 3.56, -0.63], "O246": [-1.63, 5.59, -1.03]}}, "other_routes_in_r²SCAN": ["Its top lies 0.05 eV over the given one's.", "Its top lies 0.13 eV over the given one's."], "run_times": ["r²SCAN relaxation in our DFT code (257 atoms): 65 s on 16 vCPUs (AMD EPYC).", "r²SCAN single point with a search for lower states in our DFT code, 5 runs (257 to 260 atoms): 113 to 477 s each on 16 vCPUs (AMD EPYC, Intel Xeon).", "sketches of the reaction's routes from a model of springs: 5 s on 2 vCPUs (AMD EPYC).", "searches for saddles and their ends with a learned potential, and not DFT (260 atoms): 127 s on one shared H100.", "r²SCAN single point in our DFT code, 3 runs (260 atoms): 64 to 117 s each on 16 vCPUs (Intel Xeon).", "r²SCAN relaxation of a reaction's end in our DFT code, 7 runs (257 to 260 atoms): 74 to 464 s each on 16 vCPUs (AMD EPYC, AMD EPYC 9755, Intel Xeon).", "r²SCAN elastic band in our DFT code, 3 runs (260 atoms): 2,091 to 2,469 s each on 16 vCPUs (Intel Xeon, Intel Xeon 6975P-C).", "HSE06 relaxation in our DFT code (257 atoms): 22 s on one H200.", "HSE06 single point with a search for lower states in our DFT code (257 atoms): 37 s on one H200.", "HSE06 relaxation of a reaction's end in our DFT code, 2 runs (260 atoms): 304 to 856 s each on 16 vCPUs (AMD EPYC, AMD EPYC 9755).", "HSE06 elastic band in our DFT code (260 atoms): 3,215 s on 32 vCPUs (AMD EPYC).", "HSE06 single point with a search for lower states in our DFT code, 3 runs (260 atoms): 504 to 1,098 s each on 32 vCPUs (AMD EPYC, Intel Xeon).", "HSE06 relaxation of a reaction's end in our DFT code (257 atoms): 16 s on one H100.", "HSE06 single point with a search for lower states in our DFT code (257 atoms): 35 s on one H100.", "HISS single point with a search for lower states in our DFT code, 3 runs (260 atoms): 532 to 838 s each on 32 vCPUs (AMD EPYC, Intel Xeon).", "HISS single point with a search for lower states in our DFT code (257 atoms): 46 s on one H200.", "HISS single point with a search for lower states in our DFT code (257 atoms): 49 s on one H100.", "RPBE single point with a search for lower states in our DFT code, 5 runs (257 to 260 atoms): 82 to 233 s each on 16 vCPUs (AMD EPYC, AMD EPYC 9755, Intel Xeon).", "r²SCAN+rVV10 single point with a search for lower states in our DFT code, 5 runs (257 to 260 atoms): 103 to 201 s each on 16 vCPUs (AMD EPYC).", "r²SCAN displacements of hydrogen in our DFT code, 3 runs (260 atoms): 195 to 599 s each on 16 vCPUs (AMD EPYC, AMD EPYC 9755, Intel Xeon)."]}